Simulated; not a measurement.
{"fragment": "SiH3", "formula": "SiH3", "face": "Ni(111)", "about": "Part of a network of reactions for the thermal atomic layer deposition of Ni on itself. The slab was cut from the crystal at rev-vdW-DF2's lattice (a = 3.497 Å), and is 6.1 Å thick, with its lowest 50% of atoms held. It's a magnet in rev-vdW-DF2, with up to 0.7 μB on an atom, and the learned potentials that proposed its structures take no spin. In rev-vdW-DF2's tests of this slab with Cl, CO and an adatom, a finer k-mesh than the energies' moved an energy of adsorption by up to 0.01 eV (0.8%), a wider cell (where the site was the same) by 0.007 eV (0.4%), and more held layers by 0.01 eV (0.6%), where the percentages are of those energies' mean size. r²SCAN+rVV10 makes the clean slab a stronger magnet than rev-vdW-DF2 does (0.81 μB an atom against 0.65), and can stand apart on it: counted from CH₄ and H₂, it puts a C atom 0.48 eV higher, against at most 0.13 on the pure metals without spin.", "method": "Plane-wave PAW DFT. rev-vdW-DF2 made the structures and vibrations, from starts that learned potentials proposed, and r²SCAN+rVV10, optB88-vdW and RPBE are single points on those structures. optB88-vdW is close kin to rev-vdW-DF2, so their agreement shows little, and RPBE has no dispersion, so it binds large fragments too weakly. A star marks what is adsorbed. Each fragment is alone in its cell on a clean face, where a film that grows is crowded and rough. Energies are electronic, with no zero-point energy unless they say so. The slab is Ni64, with its lowest 32 atoms held, in a cell of 0.85 nm² by 22.5 Å, with a dipole correction. Its k-mesh is 2×2 shifted for structures and 3×3 shifted for energies, which are extrapolated from a Gaussian smearing of 0.2 eV. Each energy had a search for lower electronic states. rev-vdW-DF2's also tested for a magnet, and the other methods have spin only where it found one. Free molecules and solids were relaxed in rev-vdW-DF2 too, in cells and meshes of their own, and each method has one cutoff for them and the slab. Atoms count as bonded within 1.22 times the sum of their covalent radii plus 0.1 Å, and hollows of different stacking aren't told apart. Wavenumbers are with the slab held still, so by the reduced mass the stretch of a bond to one of its atoms is too low, by up to about half where that atom is much the lighter.", "search": "The learned potential PET-MAD relaxed 32 starts, which were made by docking it at random sites. It then tried 16 changes to the lowest. Another learned potential relaxed 96 more starts. DFT relaxed 2 of the proposed structures.", "known_errors": ["Against 9 binding energies of H, O and small molecules on Ru, Rh and Ir, derived from measurements, the mean absolute error was 0.33 eV (29% of the mean size) in rev-vdW-DF2, 0.49 (43%) in r²SCAN+rVV10, 0.33 (29%) in optB88-vdW and 0.29 (25%) in RPBE. In rev-vdW-DF2, all of them were too strong. RPBE's error is mostly that of NH₃ and two alkanes, which it binds too weakly or not at all. In rev-vdW-DF2, 7 differences between them of over 0.2 eV (0.61 on average) were 25% off, and 100% had the right sign. So rev-vdW-DF2 missed our pass mark (0.2 eV and 25%, with differences under 50% off and 85% right in sign). Trends between faces are barely tested. No measured case had a halogen, a precursor or a large ligand, or was on Mo or a compound.", "A random 75 early fragments were searched again, about three times as hard and from another seed. In rev-vdW-DF2 that found a state over 0.1 eV lower (3% of a mean formation energy) in 6 of them, by at most 0.8 eV. The larger ones among them had had about 50 to 65 starts on PET-MAD, where later ones have 112."], "first_starts_that_became_something_else_on_PET-MAD": {"3 H* + Si*": 5, "SiH2* + H*": 2}, "formation_energy_eV": {"reaction": "SiH4(g) → SiH3* + 0.5 H2(g)", "rev-vdW-DF2": -1.68, "r²SCAN+rVV10": -1.86, "optB88-vdW": -1.51, "RPBE": -0.98, "range": "0.88 eV, 58% of their mean size (0.35 eV without RPBE)", "signs": "agree"}, "in_rev-vdW-DF2": {"bonded": "Si to 3 Ni; H to 1 Ni (×2)", "bonds_to_the_slab_Å": {"Si1–Ni(s)": [2.19, 2.23, 2.24], "H2–Ni(s)": [1.57], "H4–Ni(s)": [1.57]}, "own_bonds_Å": {"Si1–H2": 1.73, "Si1–H3": 1.49, "Si1–H4": 1.74}, "bader_charge_e": 0.24, "bader_charges_e": {"Si1": 1.68, "H2": -0.42, "H3": -0.61, "H4": -0.41}, "work_function_eV": {"clean": 5.33, "with_it": 4.95}, "d_band_centre_of_the_bonded_atoms_when_clean_eV": -1.46, "moment_of_the_cell_μB": {"clean": 41.45, "with_it": 40.29}, "largest_move_of_a_slab_atom_Å": 0.12, "wavenumbers_cm-1": "185 198 336 341 432 462 545 930 940 1589 1596 2148", "structure_Å": "Si1 0.00 0.00 1.69; H2 -1.62 0.63 1.64; H3 0.19 0.11 3.17; H4 -0.25 -1.72 1.64; Ni(s) -1.40 0.70 0.09; Ni(s) -0.09 -1.56 0.09; Ni(s) 1.20 0.69 0.00"}, "run_times": ["a search for a fragment's poses with the learned potential PET-MAD (68 atoms): 162 s on 16 vCPUs (AMD EPYC).", "relaxations with a learned potential, and not DFT (68 atoms): 13 s on one shared H100.", "rev-vdW-DF2 relaxation of a slab, 3 runs (64 to 68 atoms): 78 to 144 s each on 16 vCPUs (AMD EPYC, Intel Xeon).", "rev-vdW-DF2 single point on a slab, with a search for lower electronic states, 3 runs (64 to 68 atoms): 145 to 168 s each on 16 vCPUs (AMD EPYC, Intel Xeon).", "r²SCAN+rVV10 single point on a slab, with a search for lower electronic states, 2 runs (64 to 68 atoms): 527 to 550 s each on 16 vCPUs (Intel Xeon).", "optB88-vdW single point on a slab, with a search for lower electronic states, 2 runs (64 to 68 atoms): 158 to 239 s each on 16 vCPUs (AMD EPYC, Intel Xeon).", "RPBE single point on a slab, with a search for lower electronic states, 2 runs (64 to 68 atoms): 316 to 381 s each on 16 vCPUs (Intel Xeon).", "rev-vdW-DF2 force constants of an adsorbate by finite differences in the DFT code (68 atoms): 362 s on 16 vCPUs (AMD EPYC)."]}